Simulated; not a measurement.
{"formula": "KTiTaO5", "space_group": "Pnma", "property": "Bader charges", "method": {"name": "r²SCAN, with Bader's analysis of the density", "program": "our DFT code", "known_error": "In our tests on over 100 crystals, our DFT code's and VASP's mean charges of an element differed by 0.01 e in the median, and by about 0.3 e at most, in perchlorates, where our DFT code's match a calculation with all the electrons."}, "notes": ["Sites are numbered by element in the order of the structure's list, and are given only where an element's atoms differ by 0.05 e or more.", "A Bader charge is not an oxidation state: in a salt it's usually smaller, and in an alloy it also counts how the atoms share the space.", "Our own script averages the atoms' charges, and gives any maximum of the density on a bond between two like atoms of a non-metal or metalloid to those atoms.", "The values leave out spin–orbit coupling.", "The remaining notes are on the crystal's structure and ground state.", "In a wide-gap oxide of Ti, V, Nb, Ta, Mo or W, the gap in r²SCAN is typically 0 to 15% below the measured edge of absorption, by our tests."], "structure": {"cell": {"a": 6.423, "b": 3.787, "c": 18.514}, "sites": [["K", "4c", 0.2148, 0.25, 0.1956], ["Ti", "4c", 0.181, 0.25, 0.5344], ["Ta", "4c", 0.2276, 0.25, 0.8906], ["O", "4c", 0.0352, 0.25, 0.6201], ["O", "4c", 0.157, 0.25, 0.7969], ["O", "4c", 0.262, 0.25, 0.4201], ["O", "4c", 0.3541, 0.25, 0.009], ["O", "4c", 0.4352, 0.25, 0.5722]], "relaxed_in": "r²SCAN", "starting_structure": "a calculated one from the Materials Project"}, "values": {"mean_charges_e": {"K": 0.88, "Ti": 2.32, "Ta": 2.97, "O": -1.23}, "charges_of_unlike_sites_e": {"O1": -1.21, "O2": -1.19, "O3": -1.29, "O4": -1.3, "O5": -1.18}, "mean_basin_volumes_Å3": {"K": 20.3, "Ti": 7.1, "Ta": 9.5, "O": 15.1}}, "ground_state": {"method": "r²SCAN", "program": "our DFT code", "energy_above_hull_meV_per_atom": 20, "magnetic_order": "none"}, "run_times": {"this_property": ["Our DFT code, r²SCAN single point with Bader charges (32 atoms, 100 k-points): 25 s on 16 vCPUs (Intel Xeon)."]}}